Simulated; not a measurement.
{"formula": "Ce4O4Br3Cl", "space_group": "Amm2", "property": "relaxed structure and formation energy", "method": {"name": "r²SCAN+rVV10", "program": "dft", "known_error": "On compounds with a large volume per atom in our tests, it missed measured formation enthalpies by 0.06 eV per atom and volumes by 1.7% on average. Its competing phases and elements may have used any of our builds. Put on one zero, their energies agreed within 0.13 meV per atom in nine of ten, but about one magnetic run in fifty ended in another state."}, "notes": ["The hull is built from a list of measured and predicted phases of these elements, in the same method. Most of those were relaxed by a learned potential and then loosely by DFT, which in a few left the potential's cell as it was.", "A label such as Ce1 counts that element's sites, in the structure's order.", "The formation energy is relative to fcc Ce, O₂ molecules, solid Br₂ and Cl₂ molecules.", "Our list of phases has no other structure of this formula, so none was compared.", "r²SCAN leaves the 4f electron of trivalent Ce at the Fermi level, which can make an insulator a metal. A partly filled 4f shell has several states in r²SCAN, and a calculation can end in one that is up to 0.1 eV per atom above the lowest.", "Beside the open 4f shell of trivalent Ce, Eu or Yb, the gap in r²SCAN+rVV10 usually opens at the 4f levels, and was 4 to 8 times too narrow in our tests on five oxides.", "r²SCAN+rVV10 can choose the wrong magnetic order, or give one to a crystal that really has none.", "The moment on Ce is the spin alone, without the orbital moment, which opposes the spin and is usually larger."], "caution": "Some of these results are doubtful; see the notes after them.", "values": {"formation_energy_eV_per_atom": -3.281, "energy_above_hull_meV_per_atom": 4, "cohesive_energy_eV_per_atom": 6.16, "band_gap_eV": 0.45, "gap_is_direct": true, "least_direct_gap_eV": 0.45, "density_g_per_cm3": 6.17, "volume_Å3_per_atom": 20.19, "magnetic_order": "ferromagnetic", "kind_of_order_is_decided_in_this_method": false, "net_moment_μB_per_formula_unit": 4.0, "dimensions_of_bonding": 3, "is_polar": true, "nearest_neighbours_Å": {"Ce–O": 2.35, "Ce–Cl": 3.15, "Ce–Br": 3.22}, "neighbours": {"Ce1": "4 O at 2.36 Å, 4 Br at 3.22 Å and 1 Cl at 3.62 Å [1 more Br at 3.81 Å]", "Ce2": "4 O (2 at 2.35 and 2 at 2.36 Å) and 5 Br (4 at 3.29 and 1 at 3.41 Å)", "Ce3": "4 O (2 at 2.36 and 2 at 2.37 Å), 2 Cl at 3.15 Å and 3 Br (2 at 3.25 and 1 at 3.39 Å) [1 more Br at 3.88 Å]", "O1, O2 and O3": "4 Ce at 2.35 to 2.37 Å", "Br1 and Br2": "5 Ce at 3.22 to 3.41 Å", "Cl": "6 Ce (4 at 3.15, 1 at 3.62 and 1 at 3.71 Å)"}, "shortest_distances_of_other_pairs_Å": {"Ce–Ce": 3.74}, "lowest_mixture_of_other_formulas": [{"formula": "CeOBr", "space_group": "P4/nmm", "share_of_atoms": 0.75, "formation_energy_eV_per_atom": -3.223, "structure_is_from": "the Materials Project"}, {"formula": "CeOCl", "space_group": "P4/nmm", "share_of_atoms": 0.25, "formation_energy_eV_per_atom": -3.474, "structure_is_from": "the Materials Project"}], "energy_above_that_mixture_meV_per_atom": 4}, "structure": {"cell": {"a": 4.084, "b": 8.156, "c": 14.548}, "sites": [["Ce", "2a", 0, 0, 0], ["Ce", "2a", 0, 0, 0.4961], ["Ce", "4e", 0.5, 0.2463, 0.6615], ["O", "2b", 0.5, 0, 0.0816], ["O", "2b", 0.5, 0, 0.5756], ["O", "4d", 0, 0.2482, 0.5795], ["Br", "2a", 0, 0, 0.2619], ["Br", "4e", 0.5, 0.2414, 0.8947], ["Cl", "2a", 0, 0, 0.7514]], "relaxed_in": "r²SCAN+rVV10", "before_relaxation": {"source": "a guess, made by putting other elements into another crystal's structure, and relaxing or resizing it with learned potentials", "space_group": "Amm2", "cell": {"a": 4.01, "b": 8.037, "c": 16.415}, "sites": [["Ce", "2a", 0, 0, 0], ["Ce", "2a", 0, 0, 0.4979], ["Ce", "4e", 0.5, 0.2475, 0.6478], ["O", "2b", 0.5, 0, 0.0746], ["O", "2b", 0.5, 0, 0.5713], ["O", "4d", 0, 0.2491, 0.5729], ["Br", "2a", 0, 0, 0.2445], ["Br", "4e", 0.5, 0.2465, 0.8997], ["Cl", "2a", 0, 0, 0.7327]]}}, "notes_on_the_results": {"notes": ["DFT reaches this structure both by itself and after a learned potential has taken the relaxation's first steps. No distortion of lower symmetry was looked for, except any that an order of spins or orbitals brings, so the crystal may be unstable against one.", "Through its 4 O, 4 Br and 1 Cl, Ce1 shares faces with 4 Ce, edges with 8 Ce, and corners with 4 Ce. Through its 4 O and 5 Br, Ce2 shares faces with 4 Ce, edges with 8 Ce, and corners with 4 Ce. Through its 4 O, 3 Br and 2 Cl, Ce3 shares faces with 4 Ce, edges with 8 Ce, and corners with 4 Ce.", "The crystal's strongest bonds, judged by their lengths, formed layers before its relaxation, and now form a three-dimensional network. A bond that joins them, Ce–Br, has shortened from 4.13 to 3.39 Å.", "The magnetic order is undecided, since the runs disagree on how the lowest states rank.", "The magnetic order is in doubt, since the runs that ranked the orders may have filled the orbitals differently.", "The band gap is direct, at Γ. Both edges of the gap belong to the majority spin. The valence bands are as high at the zone-boundary point k = (0, 0, 1), to within 0.01 eV. Here k is in the reciprocal axes of the conventional cell."]}, "run_times": {"relaxation_and_ground_state": ["The learned potential PET-MAD, first guess at the structure, which DFT may not use (12 atoms): 13 s on 4 vCPUs (AMD EPYC).", "r²SCAN+rVV10 single point, 9 runs (12 atoms, spin-polarised): from 3.8 min (72 k-points, light settings) to 13 min (96 k-points, light settings) on 4 vCPUs (Intel Xeon), summing to 67 min.", "r²SCAN+rVV10 single point, 27 runs (spin-polarised): from 64 s (24 atoms, 36 k-points, light settings) to 10 min (24 atoms, 48 k-points, light settings) on 16 vCPUs, summing to 1.8 h.", "r²SCAN+rVV10 relaxation, 8 runs (spin-polarised): from 2.0 min (12 atoms, 72 k-points, 7 steps) to 32 min (24 atoms, 36 k-points, 6 steps) on 16 vCPUs, summing to 70 min.", "r²SCAN+rVV10 single point, with its SCF unconverged, 3 runs (spin-polarised): from 1.8 min (24 atoms, 36 k-points, light settings) to 2.8 min (12 atoms, 112 k-points, light settings) on 16 vCPUs, summing to 6.5 min.", "r²SCAN+rVV10 single point (12 atoms, 72 k-points, light settings): 31 s on 4 vCPUs (Intel Xeon).", "r²SCAN+rVV10 single point, 4 runs (24 atoms, 48 k-points, spin-polarised, light settings): 41 to 56 s each on 16 vCPUs (Intel Xeon), summing to 3.2 min.", "r²SCAN+rVV10 relaxation, with its SCF unconverged, 2 runs (spin-polarised): 3.7 min (12 atoms, 168 k-points) and 13 min (24 atoms, 36 k-points) on 16 vCPUs (Intel Xeon).", "r²SCAN+rVV10 single point with band energies, 2 runs (12 atoms, 168 k-points, spin-polarised): 3.0 min (bands at 8 k-points) and 6.2 min (bands at 104 k-points) on 16 vCPUs (Intel Xeon).", "Together these used 62 vCPU-hours."]}}